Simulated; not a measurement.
{"material": "amorphous As₃₂Sn₁₃Se₅₅", "family": "selector and phase-change alloys", "design": {"base": "Se", "second": "Sn", "second_percent": 13, "third": "As", "third_percent": 32, "fourth": null, "fourth_percent": 0}, "nominal_atomic_percent": {"As": 32.0, "Se": 55.0, "Sn": 13.0}, "method": "One cell of this glass, which learned potentials quenched from the melt and DFT then relaxed. One cell's values scatter about the glass's. The melts were cooled under a load, which was chosen to bring six trial glasses near their measured densities. So fast a quench leaves more disorder than a real glass has, and the composition may really crystallise or unmix. The cells were relaxed in r²SCAN+rVV10 at one k-point, without spin, first by VASP and then more tightly by our DFT code, which moved this cell's atoms by up to 0.08 Å. The density, the neighbours, the spectrum and HSE06's levels are our DFT code's, of the cells as it left them. The moduli, the formation energy and any dielectric constant are VASP's, of the cells as VASP had left them. A cell counts as relaxed if no force is over 0.15 eV/Å. A learned potential proposes how the ions follow a strain or a field, and directions in which it slides are pinned. That can leave one cell's modulus a fifth too high. The moduli are Voigt's averages, an upper bound. Neighbours are counted within 0.4 Å of the sum of their covalent radii but not across four-membered rings, and their means are over the atoms. The mean bond length averages each kind of bond's median. The formation energy is from the elements' crystals and molecules, whose runs had their own cutoff and k-meshes, with no correction. The electrons' responses are plain r²SCAN's. The spectrum is our DFT code's, of independent electrons on a 2×2×2 mesh, with the empty bands raised by HSE06's shift. Tauc's line is fitted where α is 100,000 to 400,000 per cm. The index is at 1550 nm, from that spectrum alone. The index leaves out the defects' absorption, below the Tauc gap or under 0.25 eV in r²SCAN. From that cut up to the foot of the range of Tauc's fit, or to 0.2 eV above the cut if that is higher, ε₂ is capped by a curve of Tauc's form, (1 − cut/E)², which is scaled to meet the spectrum there, so that ε₂ falls to zero with no step. That shape is a choice. The cut, and the share of ε₂ that the cap keeps, are the whole glass's. A nearly gapless cell's index can be a fifth from the others'. In plain r²SCAN this cell's gap is 0.28 eV at Γ, but 0.13 eV on the spectrum's mesh, so a gap at Γ overstates its band gap.", "check_against_measurements": {"summary": "Against measurements on chalcogenide films and glasses, this method's mean error, and its root-mean-square error in a change, were: density 3% low and 4% (32 cases, and 1 with no value); Young's modulus 14% low and 20% (32 cases); index 7% high and 11% (18 cases); dielectric constant κ 4% high and 24% (8 cases, and 2 with no value); Tauc gap 22% low and 29% (27 cases). Over amorphous materials of all sorts, they were 1% high and 2% for 50 bond lengths, and 1% high and 13% for 53 coordination numbers. Between like materials the Tauc gap did no better than predicting no change. There were too few cases to judge dielectric constant κ. No formation energy or thermal conductivity was compared. The check didn't have the cap on the spectrum, or our DFT code's relaxation, spectra and levels, so the errors with those are untested.", "properties": {"density": {"bar": "met", "least_change_taken_as_resolved": "10%"}, "Young's modulus": {"bar": "missed, with an error in a change of 20%, against a bar of 13% and 44% for predicting no change", "least_change_taken_as_resolved": "22%"}, "refractive index": {"bar": "missed, with an error in a change of 11%, against a bar of 3.5% and 22% for predicting no change", "least_change_taken_as_resolved": "13%"}, "mean bond length": {"bar": "missed, with an error in a change of 2.7% among films, against a bar of 2% and 22% for predicting no change", "least_change_taken_as_resolved": "4%"}, "mean coordination number": {"bar": "missed, with an error in a change of 13% (15% among films), against a bar of 10% and 69% for predicting no change", "least_change_taken_as_resolved": "17%"}}, "failed": {"Tauc gap, between like materials": "an error in a change of 29%, against a bar of 9% and 24% for predicting no change"}}, "atoms_in_the_cell": {"As": 32, "Se": 55, "Sn": 13}, "density_g_per_cm3": 4.833, "youngs_modulus_gpa": null, "mean_coordination": 2.7, "mean_bond_length_angstrom": 2.543, "formation_energy_ev_per_atom": -0.122, "refractive_index": 3.145, "tauc_gap_ev": 1.066, "bulk_modulus_gpa": null, "shear_modulus_gpa": null, "hse06_gap_between_levels_at_gamma_ev": 0.462, "failures": ["It gave no response to a field. As VASP had left it, its gap in r²SCAN is under 0.25 eV, which is too narrow for a finite field."], "structure_from_the_learned_potential": {"cubic_cell_side_angstrom": 14.164, "positions_angstrom": {"As": [[1.327, 4.231, 2.71], [4.217, 4.374, 7.03], [13.303, 13.312, 1.347], [1.808, 2.484, 13.623], [8.926, 2.142, 5.458], [11.75, 0.838, 0.46], [11.414, 5.933, 7.891], [11.275, 2.748, 5.911], [6.209, 10.453, 9.685], [7.091, 3.727, 10.441], [13.836, 7.623, 10.145], [6.686, 13.566, 13.609], [7.996, 2.866, 12.642], [11.409, 8.076, 0.025], [9.45, 6.895, 3.031], [0.677, 0.446, 4.133], [9.06, 7.596, 13.519], [9.941, 10.784, 9.386], [0.22, 0.271, 8.027], [5.575, 7.701, 2.139], [3.319, 10.365, 0.88], [2.499, 8.932, 11.769], [6.15, 10.205, 4.223], [5.443, 6.353, 8.194], [11.752, 10.155, 2.935], [11.569, 8.428, 7.838], [11.0, 2.641, 8.391], [6.142, 9.608, 13.265], [2.988, 2.978, 4.003], [7.221, 13.508, 6.066], [12.8, 0.512, 12.386], [3.252, 8.448, 2.507]], "Se": [[9.403, 8.477, 8.937], [7.238, 0.795, 11.704], [1.785, 14.13, 9.809], [13.157, 2.066, 9.203], [8.662, 12.776, 4.293], [12.683, 11.731, 4.423], [5.82, 11.497, 2.269], [5.209, 7.444, 13.941], [5.611, 11.647, 6.15], [2.119, 4.482, 8.198], [8.413, 5.517, 9.796], [11.26, 5.394, 3.525], [8.801, 13.477, 0.505], [1.566, 6.084, 4.119], [3.933, 1.649, 12.613], [1.42, 9.236, 13.898], [5.874, 0.895, 4.744], [5.068, 4.974, 11.318], [10.929, 8.291, 5.542], [3.736, 7.999, 8.507], [11.947, 0.55, 5.299], [1.014, 3.342, 11.556], [5.645, 0.919, 1.083], [10.34, 2.942, 12.141], [2.613, 4.648, 0.521], [9.517, 11.311, 7.027], [8.962, 2.6, 3.091], [7.865, 4.072, 6.413], [8.059, 11.78, 10.465], [5.388, 5.426, 2.988], [8.478, 5.931, 1.017], [12.605, 5.416, 9.989], [13.234, 2.521, 1.293], [13.144, 12.388, 8.418], [12.476, 5.955, 13.871], [4.753, 2.404, 8.265], [1.345, 6.784, 11.621], [4.644, 11.862, 10.814], [1.947, 11.933, 1.992], [1.035, 10.213, 10.307], [1.1, 2.443, 5.435], [6.48, 7.526, 6.303], [6.539, 8.537, 11.169], [13.367, 5.372, 6.649], [1.749, 13.065, 5.669], [8.244, 9.648, 0.322], [2.622, 0.989, 2.613], [3.808, 9.443, 4.597], [11.563, 8.899, 11.955], [9.637, 0.702, 8.683], [0.529, 13.525, 13.522], [13.651, 8.704, 2.574], [11.829, 11.453, 0.799], [11.42, 12.846, 11.839], [0.567, 8.801, 6.288]], "Sn": [[5.239, 3.728, 14.041], [0.987, 10.745, 4.298], [1.314, 7.021, 8.073], [7.692, 0.375, 2.636], [11.071, 13.292, 7.265], [3.379, 3.147, 10.411], [10.413, 5.618, 11.658], [11.024, 4.079, 1.044], [2.813, 11.801, 8.836], [4.067, 13.005, 3.924], [13.231, 7.181, 4.698], [13.291, 10.985, 12.535], [7.433, 5.841, 4.612]]}}, "structure_relaxed_by_dft": {"cubic_cell_side_angstrom": 14.172, "positions_angstrom": {"As": [[1.299, 4.302, 2.745], [4.19, 4.376, 7.137], [13.456, 13.385, 1.224], [1.722, 2.431, 13.758], [8.782, 2.141, 5.479], [11.875, 0.915, 0.366], [11.391, 5.953, 7.955], [11.188, 2.74, 5.816], [6.234, 10.412, 9.737], [7.063, 3.775, 10.446], [13.86, 7.599, 10.152], [6.775, 13.565, 13.496], [8.067, 2.866, 12.612], [11.347, 8.08, 0.076], [9.504, 6.837, 3.102], [0.741, 0.372, 4.148], [9.023, 7.516, 13.64], [9.944, 10.839, 9.362], [0.25, 0.212, 7.984], [5.607, 7.735, 2.194], [3.358, 10.411, 0.76], [2.569, 8.928, 11.654], [6.347, 10.118, 4.238], [5.395, 6.414, 8.268], [11.806, 10.257, 2.912], [11.534, 8.45, 7.849], [11.059, 2.662, 8.316], [6.165, 9.535, 13.327], [2.957, 2.986, 4.005], [7.257, 13.523, 6.064], [12.775, 0.508, 12.253], [3.274, 8.519, 2.442]], "Se": [[9.369, 8.528, 8.964], [7.262, 0.833, 11.615], [1.782, 14.036, 9.792], [13.274, 2.139, 9.029], [8.785, 12.937, 4.328], [12.845, 11.73, 4.461], [6.066, 11.572, 2.387], [5.307, 7.336, 14.005], [5.796, 11.523, 6.149], [2.079, 4.483, 8.266], [8.436, 5.523, 9.768], [11.348, 5.353, 3.528], [8.856, 13.698, 0.446], [1.548, 6.149, 4.191], [3.894, 1.633, 12.599], [1.557, 9.213, 13.85], [5.707, 0.669, 4.712], [5.042, 5.024, 11.384], [10.861, 8.322, 5.552], [3.64, 8.027, 8.434], [11.977, 0.583, 5.221], [0.931, 3.284, 11.677], [5.563, 0.761, 0.993], [10.4, 2.983, 12.038], [2.58, 4.638, 0.566], [9.467, 11.359, 7.005], [8.738, 2.636, 3.14], [7.794, 4.085, 6.496], [8.071, 11.788, 10.492], [5.321, 5.547, 3.163], [8.443, 5.857, 1.162], [12.595, 5.419, 10.028], [13.4, 2.619, 1.15], [13.092, 12.424, 8.461], [12.538, 6.023, 13.902], [4.639, 2.386, 8.391], [1.383, 6.778, 11.618], [4.607, 11.738, 10.88], [1.974, 11.943, 1.97], [1.077, 10.17, 10.208], [1.116, 2.373, 5.458], [6.546, 7.577, 6.408], [6.604, 8.51, 11.2], [13.333, 5.393, 6.666], [1.877, 12.943, 5.673], [8.24, 9.635, 0.381], [2.649, 0.936, 2.667], [3.776, 9.639, 4.506], [11.307, 8.936, 12.015], [9.727, 0.732, 8.677], [0.549, 13.52, 13.312], [13.674, 8.782, 2.559], [11.838, 11.595, 0.842], [11.267, 12.865, 11.909], [0.344, 8.893, 6.374]], "Sn": [[5.196, 3.64, 14.051], [1.053, 10.6, 4.275], [1.227, 7.01, 8.025], [7.597, 0.347, 2.602], [11.083, 13.319, 7.181], [3.312, 3.232, 10.527], [10.392, 5.701, 11.691], [11.076, 4.088, 0.973], [2.903, 11.752, 8.794], [4.09, 12.679, 3.958], [13.177, 7.213, 4.707], [13.152, 10.967, 12.466], [7.458, 5.874, 4.698]]}}, "structure_as_vasp_had_left_it": {"cubic_cell_side_angstrom": 14.176, "positions_angstrom": {"As": [[1.293, 4.29, 2.744], [4.202, 4.357, 7.137], [13.448, 13.378, 1.246], [1.726, 2.43, 13.765], [8.825, 2.157, 5.5], [11.851, 0.915, 0.434], [11.394, 5.957, 7.948], [11.235, 2.746, 5.833], [6.244, 10.396, 9.73], [7.063, 3.789, 10.429], [13.872, 7.6, 10.14], [6.761, 13.606, 13.517], [8.043, 2.889, 12.609], [11.388, 8.086, 0.074], [9.524, 6.842, 3.098], [0.7, 0.35, 4.149], [9.06, 7.535, 13.638], [9.947, 10.857, 9.357], [0.251, 0.204, 8.003], [5.606, 7.718, 2.199], [3.321, 10.367, 0.766], [2.562, 8.902, 11.674], [6.291, 10.155, 4.219], [5.417, 6.407, 8.259], [11.799, 10.239, 2.903], [11.555, 8.456, 7.847], [11.083, 2.663, 8.333], [6.176, 9.541, 13.337], [2.944, 2.957, 4.006], [7.256, 13.541, 6.06], [12.723, 0.532, 12.306], [3.26, 8.477, 2.457]], "Se": [[9.392, 8.539, 8.964], [7.261, 0.844, 11.614], [1.787, 14.001, 9.803], [13.283, 2.121, 9.079], [8.76, 12.937, 4.305], [12.817, 11.718, 4.461], [6.029, 11.572, 2.348], [5.315, 7.336, 14.008], [5.763, 11.565, 6.146], [2.084, 4.474, 8.255], [8.438, 5.554, 9.79], [11.371, 5.359, 3.524], [8.851, 13.737, 0.448], [1.554, 6.123, 4.208], [3.899, 1.643, 12.605], [1.518, 9.161, 13.859], [5.745, 0.737, 4.713], [5.029, 5.038, 11.353], [10.879, 8.328, 5.549], [3.662, 8.016, 8.451], [11.976, 0.571, 5.219], [0.929, 3.273, 11.68], [5.581, 0.83, 1.009], [10.39, 3.015, 12.084], [2.581, 4.643, 0.569], [9.46, 11.372, 6.996], [8.818, 2.66, 3.157], [7.833, 4.108, 6.506], [8.066, 11.79, 10.49], [5.351, 5.512, 3.141], [8.476, 5.86, 1.147], [12.609, 5.414, 10.015], [13.406, 2.617, 1.168], [13.09, 12.414, 8.465], [12.549, 6.013, 13.894], [4.631, 2.364, 8.397], [1.382, 6.747, 11.601], [4.607, 11.72, 10.859], [1.918, 11.901, 1.954], [1.072, 10.157, 10.231], [1.098, 2.352, 5.458], [6.539, 7.58, 6.38], [6.624, 8.506, 11.213], [13.345, 5.402, 6.665], [1.813, 12.929, 5.686], [8.255, 9.641, 0.386], [2.625, 0.911, 2.659], [3.758, 9.614, 4.514], [11.344, 8.935, 12.011], [9.733, 0.739, 8.684], [0.522, 13.544, 13.328], [13.686, 8.78, 2.559], [11.831, 11.59, 0.837], [11.252, 12.872, 11.922], [0.388, 8.895, 6.344]], "Sn": [[5.204, 3.67, 14.046], [1.041, 10.632, 4.268], [1.248, 7.007, 8.02], [7.618, 0.41, 2.612], [11.084, 13.322, 7.19], [3.311, 3.228, 10.528], [10.419, 5.731, 11.687], [11.074, 4.084, 0.97], [2.892, 11.718, 8.778], [4.081, 12.761, 3.939], [13.193, 7.214, 4.702], [13.175, 10.994, 12.472], [7.477, 5.872, 4.689]]}}, "notes_on_the_results": {"why_null": "Values of youngs_modulus_gpa, bulk_modulus_gpa and shear_modulus_gpa that aren't known to be sound are left out."}, "run_times": ["melt and quench on a learned NEP in LAMMPS, and an anneal on PET-MAD-S 1.6, 6 runs (100 atoms): 1,140 to 1,519 s each on 4 vCPUs (AMD EPYC).", "r²SCAN+rVV10 relaxation in our DFT code, 6 runs (100 atoms): 86 to 417 s each on 8 vCPUs (AMD EPYC, Intel Xeon).", "r²SCAN optical spectrum and HSE06 levels in our DFT code, 6 runs (100 atoms): 122 to 348 s each on 16 vCPUs (AMD EPYC, Intel Xeon)."]}